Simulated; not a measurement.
{"material": "amorphous SiO₂/largely crystalline HfO₂ with an oxide layer of 75% P and 25% Ta", "family": "dipole layers between amorphous silica and largely crystalline hafnia", "design": {"dopant": "Ta", "codopant": "P", "share": 75}, "added_cations_1e14_per_cm2": {"P": 5.44, "Ta": 1.81}, "method": "Learned potentials made this structure. NEP89 quenched the two films, and PET-MAD relaxed them, and then, with every mass set to 25 u, melted the middle of the stack at 5000 K, held it at 3200 K for 4.5 ps, cooled it to 1400 K in 9 ps and then to 100 K, and relaxed it. r²SCAN at 500 eV (PAW, Γ point, dipole correction) then relaxed it for up to 12 steps, towards 0.12 eV/Å. Atoms tagged 0 stayed where the potentials put them, and those tagged 2 moved as one body. The undoped stacks' and crystalline oxides' values were calculated beforehand in the DFT code, with the same PAW files. A threshold shift is the vacuum step of a blank, which is the same stack with a layer of HfO₂, less this stack's. In trials with P alone, no chain of bonds joined the silica to the hafnia in 3 of 16 cells. The shift of such a cell is that of two separate faces with the oxide between them, and not of a bonded gate stack.", "check_against_measurements": "This method missed its check: for six elements, differences between mean shifts were 0.32 V off, where 0.25 was allowed and predicting no change gives 0.44. That supports a large change's direction, and not its size. The other quantities are unchecked.", "limits": "There is no silicon channel, gate metal or fixed charge, and the layer was put at the interface by hand. The potentials have no explicit long-range electrostatics. PET-MAD's energies favour large dipoles more than r²SCAN's do, so it probably exaggerates differences between layers. The slab's free faces can set its gap. The melt's height is fixed by an assumed volume for each oxide, which the added thickness mostly repeats.", "note": "This is one small glass. Its step scatters from glass to glass by 0.6 to 1.2 V, depending on the layer, so only the mean of many is a prediction. A state's shares are as the DFT code divides it among the atoms, and another division would give other shares.", "zero_of_the_shifts": "The blank only adds HfO₂ to HfO₂, which should shift nothing, yet its vacuum step lies 0.26 ± 0.05 V from that of the stack with no layer, for an unknown cause. So the zero of these shifts is unsure by about that much, and those from the blank were mostly more negative than the measured ones.", "r2SCAN": {"vacuum_step_hafnia_less_silica_eV": -1.234, "slab_gap_eV": 4.164, "highest_filled_state_shares": {"O": 0.94, "Si": 0.01, "Hf": 0.0, "Ta": 0.01, "P": 0.04}, "lowest_empty_state_shares": {"O": 0.34, "Si": 0.0, "Hf": 0.14, "Ta": 0.49, "P": 0.02}, "threshold_shift_V": 0.208, "largest_force_left_eV_per_angstrom": 1.047, "dopants": {"P": {"effective_coordination_number": 3.94, "oxygen_bond_angstrom": 1.535, "share_of_its_oxygens_on_Si": 0.17, "share_of_its_oxygens_on_Hf": 0.61}, "Ta": {"effective_coordination_number": 4.89, "oxygen_bond_angstrom": 1.938, "share_of_its_oxygens_on_Si": 0.0, "share_of_its_oxygens_on_Hf": 0.73}}, "Si_O_Si_bridges": 45, "oxygens_on_one_Si": 6, "O_O_bonds": 0}, "structure_from_the_learned_potentials": {"cell_angstrom": [10.5, 10.5, 30.0], "elements": "O Si O Si O O O O O O Si O Si O O O O Si O Si O O O Si O O Si O O O O Si Si Si O O Si O Si O O O O O O O Si Si Si O Si O Si Si O Si O O O O Si O Si Si O O O O O O Si O O Hf O O O O O O O Hf O O Hf O O Hf Hf Hf Hf O O O O O Hf O O O O O Hf O Hf Hf Hf O Hf O Hf Hf O O O Hf O Hf Hf O O O O Hf O O O O O O Hf O O Hf O O Hf O O Hf Hf O O O Ta O O O O O O O O O P P O O O P O O O O P O O Ta O P O P", "tags": "1000110001011011010110111001100111110001110011100010011110000100000001001121121222111222111222112121122121211221121121122122122221122211211222111111111111111111111111111111", "positions_angstrom": [[1.045, 3.317, 10.075], [8.499, 0.38, 6.319], [6.005, 5.307, 7.911], [9.253, 5.872, 6.854], [8.786, 2.574, 10.851], [6.82, 3.43, 9.779], [2.183, 1.842, 8.099], [8.112, 10.235, 7.762], [0.698, 2.908, 6.179], [6.187, 8.868, 8.934], [9.8, 2.844, 7.026], [8.681, 5.174, 10.021], [1.001, 1.941, 9.199], [5.594, 0.103, 7.292], [6.372, 2.843, 16.828], [9.292, 0.157, 11.278], [1.512, 9.627, 7.768], [6.299, 7.877, 10.198], [10.091, 1.973, 8.362], [8.991, 6.738, 9.749], [4.398, 4.282, 9.668], [7.318, 10.379, 5.307], [6.975, 0.705, 9.866], [4.553, 5.467, 10.76], [7.902, 7.755, 10.401], [7.854, 5.862, 6.021], [1.434, 7.113, 6.004], [0.794, 10.011, 12.713], [2.878, 8.668, 9.7], [1.994, 0.681, 5.739], [9.397, 4.352, 7.392], [1.567, 8.694, 13.212], [0.31, 0.619, 11.668], [1.005, 3.497, 11.684], [0.781, 7.319, 13.028], [5.168, 8.497, 11.211], [5.011, 2.874, 6.104], [5.503, 6.865, 5.803], [4.252, 7.87, 5.811], [5.864, 6.298, 10.268], [2.953, 8.679, 12.414], [1.106, 0.709, 10.251], [9.069, 6.907, 8.117], [4.816, 9.271, 5.095], [10.322, 6.974, 10.659], [3.336, 6.518, 10.865], [7.954, 3.97, 10.767], [2.5, 8.381, 8.16], [2.096, 2.129, 6.495], [8.59, 2.023, 6.296], [3.583, 8.121, 11.053], [5.71, 4.23, 5.523], [5.738, 3.947, 8.787], [10.272, 6.382, 12.196], [8.846, 6.37, 12.917], [8.042, 1.137, 11.022], [0.145, 4.766, 12.2], [1.685, 7.072, 7.624], [0.053, 6.23, 5.886], [9.991, 10.393, 6.013], [1.025, 9.971, 6.238], [7.373, 4.311, 12.197], [6.66, 10.376, 8.474], [6.28, 5.552, 6.31], [3.852, 8.416, 7.278], [5.303, 1.534, 5.222], [3.381, 3.003, 6.07], [5.571, 2.79, 7.648], [1.128, 8.597, 5.41], [0.508, 2.095, 12.362], [5.718, 0.02, 5.669], [2.946, 6.941, 5.319], [6.164, 9.056, 19.585], [6.432, 3.15, 21.062], [6.467, 9.152, 23.085], [4.781, 7.455, 21.102], [1.426, 2.65, 21.003], [6.464, 3.905, 23.086], [4.706, 4.879, 12.268], [8.217, 3.579, 24.897], [8.217, 8.83, 24.898], [4.715, 5.019, 23.38], [2.942, 3.122, 18.979], [1.043, 7.546, 20.62], [0.773, 3.32, 19.328], [9.965, 9.153, 23.081], [1.223, 1.137, 24.845], [8.215, 10.268, 23.372], [2.886, 1.301, 20.616], [2.969, 8.341, 20.897], [8.039, 4.867, 13.962], [9.969, 1.178, 22.89], [4.717, 1.137, 24.844], [2.963, 3.906, 23.087], [8.198, 9.651, 21.329], [7.92, 7.948, 16.847], [4.717, 10.267, 23.372], [4.045, 0.695, 18.725], [1.214, 3.577, 24.905], [0.274, 5.146, 19.901], [6.219, 4.786, 14.824], [6.466, 6.429, 22.895], [2.965, 7.683, 24.476], [7.567, 5.504, 17.538], [2.965, 2.43, 24.472], [7.726, 2.234, 18.167], [9.966, 2.432, 24.473], [4.802, 1.959, 20.78], [1.162, 6.589, 18.783], [1.211, 8.83, 24.899], [1.216, 5.017, 23.379], [10.014, 8.868, 20.871], [1.446, 10.115, 16.95], [2.968, 1.183, 22.884], [1.393, 10.065, 21.291], [4.881, 5.813, 19.765], [4.712, 3.577, 24.9], [8.449, 5.302, 19.517], [8.23, 10.025, 16.592], [9.969, 3.902, 23.086], [8.209, 1.14, 24.842], [10.414, 9.482, 18.899], [1.222, 6.389, 24.848], [1.214, 10.269, 23.371], [8.082, 4.512, 21.333], [2.97, 6.433, 22.892], [2.964, 9.157, 23.09], [9.965, 6.429, 22.895], [8.218, 6.389, 24.85], [4.34, 4.996, 17.942], [6.875, 7.988, 21.05], [6.464, 1.179, 22.886], [4.717, 8.826, 24.898], [6.467, 7.681, 24.477], [6.739, 0.314, 17.77], [9.306, 3.366, 18.823], [9.966, 7.685, 24.474], [6.711, 6.464, 19.736], [4.884, 4.587, 21.266], [6.464, 2.432, 24.47], [8.218, 5.019, 23.377], [4.716, 6.386, 24.854], [3.056, 6.71, 19.449], [4.256, 10.079, 21.12], [5.264, 3.336, 15.455], [8.816, 7.301, 20.501], [6.716, 3.921, 19.279], [8.309, 2.76, 14.22], [1.345, 1.072, 18.954], [7.246, 1.18, 12.477], [1.352, 7.623, 16.933], [9.68, 6.489, 17.939], [9.128, 1.09, 17.255], [2.91, 5.496, 13.999], [1.279, 10.117, 18.524], [0.981, 8.826, 16.104], [2.542, 3.804, 12.073], [5.987, 1.819, 14.457], [7.898, 0.283, 14.73], [3.186, 4.028, 17.761], [2.411, 9.246, 19.053], [10.032, 9.077, 15.808], [7.176, 1.504, 19.987], [3.997, 3.196, 13.921], [7.422, 1.531, 13.983], [8.907, 5.984, 15.521], [3.526, 3.269, 16.472], [5.592, 0.326, 19.565], [1.774, 4.731, 17.727], [3.475, 4.431, 13.169], [1.849, 8.886, 14.827], [8.494, 6.521, 16.892]]}, "structure_after_r2SCAN": {"cell_angstrom": [10.5, 10.5, 30.0], "elements": "O Si O Si O O O O O O Si O Si O O O O Si O Si O O O Si O O Si O O O O Si Si Si O O Si O Si O O O O O O O Si Si Si O Si O Si Si O Si O O O O Si O Si Si O O O O O O Si O O Hf O O O O O O O Hf O O Hf O O Hf Hf Hf Hf O O O O O Hf O O O O O Hf O Hf Hf Hf O Hf O Hf Hf O O O Hf O Hf Hf O O O O Hf O O O O O O Hf O O Hf O O Hf O O Hf Hf O O O Ta O O O O O O O O O P P O O O P O O O O P O O Ta O P O P", "tags": "1000110001011011010110111001100111110001110011100010011110000100000001001121121222111222111222112121122121211221121121122122122221122211211222111111111111111111111111111111", "positions_angstrom": [[1.154, 3.28, 10.144], [8.499, 0.38, 6.319], [6.005, 5.307, 7.911], [9.253, 5.872, 6.854], [8.774, 2.529, 10.82], [6.768, 3.43, 9.834], [2.183, 1.842, 8.099], [8.112, 10.235, 7.762], [0.698, 2.908, 6.179], [6.215, 8.849, 8.919], [9.8, 2.844, 7.026], [8.671, 5.133, 10.016], [1.008, 1.938, 9.216], [5.594, 0.103, 7.292], [6.788, 2.664, 16.742], [9.274, 0.116, 11.301], [1.512, 9.627, 7.768], [6.318, 7.85, 10.181], [10.091, 1.973, 8.362], [8.997, 6.696, 9.75], [4.37, 4.286, 9.627], [7.318, 10.379, 5.307], [6.955, 0.687, 9.872], [4.559, 5.443, 10.743], [7.916, 7.72, 10.405], [7.854, 5.862, 6.021], [1.434, 7.113, 6.004], [0.813, 10.012, 12.736], [2.891, 8.659, 9.689], [1.994, 0.681, 5.739], [9.397, 4.352, 7.392], [1.602, 8.685, 13.181], [0.293, 0.59, 11.676], [1.084, 3.444, 11.764], [0.745, 7.363, 13.011], [5.188, 8.474, 11.188], [5.011, 2.874, 6.104], [5.503, 6.865, 5.803], [4.252, 7.87, 5.811], [5.879, 6.27, 10.27], [2.964, 8.695, 12.355], [1.068, 0.686, 10.247], [9.069, 6.907, 8.117], [4.816, 9.271, 5.095], [10.336, 6.916, 10.645], [3.355, 6.503, 10.838], [7.951, 3.934, 10.786], [2.5, 8.381, 8.16], [2.096, 2.129, 6.495], [8.59, 2.023, 6.296], [3.606, 8.103, 11.027], [5.71, 4.23, 5.523], [5.738, 3.947, 8.787], [10.304, 6.357, 12.195], [8.884, 6.296, 12.927], [8.03, 1.1, 11.028], [0.235, 4.75, 12.217], [1.685, 7.072, 7.624], [0.053, 6.23, 5.886], [9.991, 10.393, 6.013], [1.025, 9.971, 6.238], [7.435, 4.247, 12.247], [6.66, 10.376, 8.474], [6.28, 5.552, 6.31], [3.852, 8.416, 7.278], [5.303, 1.534, 5.222], [3.381, 3.003, 6.07], [5.571, 2.79, 7.648], [1.128, 8.597, 5.41], [0.47, 2.063, 12.373], [5.718, 0.02, 5.669], [2.946, 6.941, 5.319], [6.6, 8.761, 19.588], [6.848, 2.816, 21.034], [6.916, 8.698, 23.076], [5.191, 7.038, 21.022], [1.829, 2.332, 21.034], [6.914, 3.451, 23.077], [4.711, 4.8, 12.231], [8.667, 3.125, 24.888], [8.666, 8.376, 24.889], [5.164, 4.565, 23.37], [3.373, 3.009, 19.106], [1.474, 7.204, 20.491], [1.156, 2.997, 19.364], [10.415, 8.699, 23.072], [1.673, 0.683, 24.835], [8.665, 9.814, 23.362], [3.288, 0.951, 20.674], [3.412, 7.963, 20.795], [8.188, 4.756, 13.998], [10.418, 0.724, 22.881], [5.167, 0.683, 24.835], [3.412, 3.452, 23.078], [8.631, 9.285, 21.322], [8.201, 7.682, 16.853], [5.167, 9.813, 23.363], [4.387, 0.435, 18.8], [1.663, 3.123, 24.896], [0.666, 4.849, 19.796], [6.471, 4.773, 14.95], [6.916, 5.975, 22.886], [3.415, 7.229, 24.467], [7.992, 5.206, 17.535], [3.415, 1.976, 24.462], [8.073, 1.957, 18.1], [10.416, 1.978, 24.463], [5.23, 1.575, 20.858], [1.585, 6.284, 18.653], [1.661, 8.376, 24.89], [1.665, 4.563, 23.37], [10.428, 8.497, 20.863], [1.695, 9.915, 16.946], [3.418, 0.729, 22.875], [1.848, 9.678, 21.281], [5.322, 5.379, 19.659], [5.161, 3.123, 24.891], [8.878, 5.002, 19.495], [8.387, 9.784, 16.465], [10.418, 3.448, 23.076], [8.658, 0.686, 24.833], [10.781, 9.25, 18.948], [1.672, 5.935, 24.839], [1.664, 9.815, 23.362], [8.518, 4.122, 21.284], [3.42, 5.979, 22.883], [3.414, 8.703, 23.08], [10.415, 5.975, 22.886], [8.667, 5.935, 24.841], [4.749, 4.603, 17.654], [7.264, 7.634, 21.023], [6.914, 0.725, 22.877], [5.167, 8.372, 24.889], [6.916, 7.227, 24.467], [6.994, 0.063, 17.741], [9.676, 3.021, 18.823], [10.416, 7.231, 24.465], [7.115, 6.121, 19.704], [5.321, 4.248, 21.244], [6.913, 1.978, 24.46], [8.667, 4.565, 23.368], [5.166, 5.932, 24.845], [3.506, 6.346, 19.293], [4.659, 9.68, 21.088], [5.495, 3.326, 15.624], [9.218, 6.93, 20.531], [6.999, 3.63, 19.244], [8.396, 2.622, 14.198], [1.755, 0.802, 18.972], [7.214, 1.133, 12.466], [1.621, 7.433, 16.836], [10.05, 6.291, 17.929], [9.37, 0.794, 17.1], [2.856, 5.786, 13.68], [1.641, 9.849, 18.522], [1.201, 8.666, 16.071], [2.583, 3.614, 12.359], [5.988, 1.911, 14.387], [7.804, 0.201, 14.722], [3.526, 3.658, 17.727], [2.777, 8.936, 18.962], [10.242, 8.899, 15.799], [7.578, 1.205, 19.936], [4.059, 3.701, 14.308], [7.411, 1.478, 13.971], [9.268, 5.776, 15.51], [3.812, 2.689, 16.595], [5.973, 0.028, 19.569], [2.145, 4.392, 17.624], [3.498, 4.574, 13.223], [2.016, 8.819, 14.77], [8.854, 6.286, 16.892]]}, "run_times": ["melt and quench of 2 cells with the learned potential PET-MAD, 64 runs (172 atoms): 2,113 to 5,304 s each on 4 vCPUs (AMD EPYC, Intel Xeon).", "r²SCAN relaxation, 128 runs (172 atoms): 117 to 1,075 s each on 16 vCPUs (AMD EPYC, Intel Xeon).", "HSE06 single point, 4 runs (172 atoms): 440 to 732 s each on 16 vCPUs (AMD EPYC, Intel Xeon)."]}